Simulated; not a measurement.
{"formula": "Sr8Sb5I", "space_group": "I-4", "property": "band gap", "method": {"name": "HSE06, without phonons or spin–orbit coupling, but for the values that name the coupling", "program": "dft", "known_error": "In our tests on 150 semiconductors to which it gave 1 to 4 eV, HSE06 missed the measured gap by 0.3 eV on average, and was up to about 1 eV too narrow in ionic ones."}, "notes": ["The change that spin–orbit coupling makes to the gap is from HSE06 made self-consistent with it.", "In our tests on 16 gaps under 4 eV, HSE06 with the coupling was 0.2 eV narrower than measured on average, and it can be 1 eV narrower in an ionic crystal."], "structure": {"cell": {"a": 9.994, "c": 9.977}, "sites": [["Sr", "8g", 0.0743, 0.3146, 0.933], ["Sr", "8g", 0.075, 0.166, 0.3023], ["Sb", "2a", 0, 0, 0], ["Sb", "8g", 0.1321, 0.249, 0.6181], ["I", "2c", 0, 0.5, 0.25]], "relaxed_in": "r²SCAN+rVV10", "starting_structure": "a calculated one from the Alexandria database"}, "values": {"band_gap_eV": 1.81, "gap_type": "direct", "valence_top_at": "Γ", "conduction_bottom_at": "Γ", "least_direct_gap_eV": 1.81, "band_gap_with_spin_orbit_eV": 1.62, "least_direct_gap_with_spin_orbit_eV": 1.62}, "ground_state": {"method": "r²SCAN+rVV10", "program": "dft", "energy_above_hull_meV_per_atom": 0, "band_gap_eV": 1.6, "band_gap_with_spin_orbit_eV": 1.43, "magnetic_order": "none"}, "run_times": {"this_property": ["HSE06 single point with band energies (14 atoms, 3×3×3 k-mesh, bands at 5 k-points): 57 s on 16 vCPUs (Intel Xeon).", "HSE06 single point (14 atoms, 2×2×2 k-mesh): 12 s on 16 vCPUs (Intel Xeon).", "HSE06+SOC single point (14 atoms, 2×2×2 k-mesh): 58 s on 16 vCPUs (Intel Xeon).", "Together these used 34 vCPU-minutes."]}}